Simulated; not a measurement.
{"formula": "SbCl4F", "space_group": "I-4", "property": "relaxed structure and formation energy", "method": {"name": "r²SCAN+rVV10", "program": "dft", "known_error": "On crystals of molecules or chains in our tests, it missed measured formation enthalpies by 0.07 eV per atom and volumes by 3% on average. Its competing phases and elements may have used any of our builds. Put on one zero, their energies agreed within 0.13 meV per atom in nine of ten, but about one magnetic run in fifty ended in another state."}, "notes": ["A learned potential took the relaxation's first steps, and DFT finished it. No distortion of lower symmetry was looked for, except any that an order of spins or orbitals brings, so the crystal may be unstable against one.", "The values with spin–orbit coupling rest on a further run, with no atom moved. All the others leave it out.", "The hull is built from a list of measured and predicted phases of these elements, in the same method. Most of those were relaxed by a learned potential and then loosely by DFT, which in a few left the potential's cell as it was.", "The cohesive energy is relative to free atoms, and not to free molecules.", "A label such as Cl1 counts that element's sites, in the structure's order.", "The formation energy is relative to rhombohedral Sb, Cl₂ molecules and F₂ molecules.", "Our list of phases has no other structure of this formula, so none was compared."], "caution": "Some of these results are doubtful; see the notes after them.", "structure": {"cell": {"a": 12.776, "c": 7.778}, "sites": [["Sb", "8g", 0.0485, 0.2245, 0.0314], ["Cl", "8g", 0.0419, 0.1696, 0.3155], ["Cl", "8g", 0.0373, 0.2303, 0.7349], ["Cl", "8g", 0.0581, 0.6313, 0.0713], ["Cl", "8g", 0.2002, 0.7122, 0.4529], ["F", "8g", 0.0798, 0.8775, 0.01]], "relaxed_in": "r²SCAN+rVV10", "before_relaxation": {"source": "a calculated one from the Materials Project", "space_group": "I-4", "cell": {"a": 13.082, "c": 7.963}, "sites": [["Sb", "8g", 0.0462, 0.2205, 0.0261], ["Cl", "8g", 0.0387, 0.1718, 0.3058], ["Cl", "8g", 0.0401, 0.2203, 0.7361], ["Cl", "8g", 0.0607, 0.6402, 0.0561], ["Cl", "8g", 0.2012, 0.7036, 0.4558], ["F", "8g", 0.0791, 0.8792, 0.0045]]}}, "values": {"formation_energy_eV_per_atom": -1.231, "energy_above_hull_meV_per_atom": 0, "cohesive_energy_eV_per_atom": 2.72, "band_gap_eV": 1.9, "gap_is_direct": false, "least_direct_gap_eV": 1.93, "density_g_per_cm3": 2.96, "volume_Å3_per_atom": 26.45, "magnetic_order": "none", "formation_energy_with_spin_orbit_eV_per_atom": -1.226, "band_gap_with_spin_orbit_eV": 1.9, "least_direct_gap_with_spin_orbit_eV": 1.92, "dimensions_of_bonding": 0, "is_polar": false, "nearest_neighbours_Å": {"Sb–F": 2.1, "Sb–Cl": 2.3}, "neighbours": {"Sb": "2 F at 2.10 Å and 4 Cl (1 at 2.30, 2 at 2.31 and 1 at 2.32 Å)", "Cl1": "1 Sb at 2.32 Å", "Cl2": "1 Sb at 2.31 Å", "Cl3": "1 Sb at 2.31 Å", "Cl4": "1 Sb at 2.30 Å", "F": "2 Sb at 2.10 Å (168° apart)"}, "lowest_mixture_of_other_formulas": [{"formula": "Sb3Cl11F4", "space_group": "P2_1/c", "share_of_atoms": 0.75, "formation_energy_eV_per_atom": -1.339, "structure_is_from": "the Materials Project"}, {"formula": "SbCl5", "space_group": "P2_1/c", "share_of_atoms": 0.25, "formation_energy_eV_per_atom": -0.907, "structure_is_from": "the Materials Project"}], "energy_above_that_mixture_meV_per_atom": 0}, "notes_on_the_results": {"notes": ["Through its 4 Cl and 2 F, Sb shares corners with 2 Sb (Sb–F–Sb 168°).", "The strongest bonds, judged by their lengths, form separate Sb₄Cl₁₆F₄ groups, and the shortest contact between those is Cl–Cl at 3.35 Å.", "No moments survive from a start with parallel spins.", "The band gap is indirect, from a point near k = (0.25, 0.08, 0.44) to Γ. The least direct gap lies at Γ. Here k is in the reciprocal axes of the conventional cell.", "In our tests on crystals of molecules, so narrow a gap in r²SCAN+rVV10 was typically 25 to 40% narrower than HSE06's, which may itself be too narrow."]}, "run_times": {"relaxation_and_ground_state": ["r²SCAN+rVV10 single point (24 atoms, 3×3×3 k-mesh, spin-polarised): 15 s on 16 vCPUs (AMD EPYC).", "r²SCAN+rVV10 single point (24 atoms, 3×3×3 k-mesh): 15 s on 4 vCPUs (AMD EPYC).", "r²SCAN+rVV10 relaxation, 2 runs (24 atoms): 16 s (81 k-points, 2 steps) and 20 s (3×3×3 k-mesh, 8 steps) on 16 vCPUs (AMD EPYC).", "r²SCAN+rVV10 single point with band energies, 2 runs (24 atoms, 3×3×3 k-mesh, bands at 27 k-points): 15 to 16 s each on 16 vCPUs (AMD EPYC).", "r²SCAN+rVV10+SOC single point with band energies (24 atoms, 3×3×3 k-mesh, bands at 10 k-points): 19 s on 16 vCPUs (AMD EPYC).", "Together these used 28 vCPU-minutes."]}}